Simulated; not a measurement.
{"step": "WO(OH)* → WO* + OH*", "face": "W(110)", "about": "Part of a network of reactions for the thermal atomic layer deposition of W on itself. The slab was cut from the crystal at rev-vdW-DF2's lattice (a = 3.172 Å), and is 6.7 Å thick, with its lowest 50% of atoms held. In rev-vdW-DF2's tests of this slab with Cl, CO and an adatom, a finer k-mesh than the energies' moved an energy of adsorption by up to 0.04 eV (2.1%), a wider cell (where the site was the same) by 0.010 eV (0.5%), and more held layers by 0.02 eV (0.8%), where the percentages are of those energies' mean size.", "method": "Plane-wave PAW DFT in our DFT code. rev-vdW-DF2 made the structures and vibrations, from starts that learned potentials proposed, and r²SCAN+rVV10, optB88-vdW and RPBE are single points on those structures. optB88-vdW is close kin to rev-vdW-DF2, so their agreement shows little, and RPBE has no dispersion, so it binds large fragments too weakly. A star marks what is adsorbed. Each fragment is alone in its cell on a clean face, where a film that grows is crowded and rough. Energies are electronic, with no zero-point energy unless they say so. The slab is W64, with its lowest 32 atoms held, in a cell of 1.14 nm² by 22.5 Å, with a dipole correction. Its k-mesh is 3×3 for structures and 3×3 for energies, which are extrapolated from a Gaussian smearing of 0.2 eV. Each energy had a search for lower electronic states. rev-vdW-DF2's also tested for a magnet, and the other methods have spin only where it found one. Wavenumbers are with the slab held still, so by the reduced mass the stretch of a bond to one of its atoms is too low, by up to about half where that atom is much the lighter. Reactants and products are each at their lowest found, and apart, from runs that aren't among those timed here. Atoms count as bonded within 1.22 times the sum of their covalent radii plus 0.1 Å, and hollows of different stacking aren't told apart.", "search": "The learned potential PET-MAD began 18 scans and 40 guesses with the bonds half made, and refined the lowest, which it also tried at 24 other places. Another learned potential climbed from 32 copies of the lowest tops. DFT tried 3 of the lowest paths, and a lower one may exist. Moves between sites and conformers are taken to be faster than the step. One calculator jumped between all these structures, which is the likely cause of any warning on its trajectory's energy.", "known_errors": ["Against 15 barriers of small molecules on Ru, Rh, Ir and NiAl, derived from measurements (three are those of functionals that match molecular beams, one of them RPBE), the mean absolute error was 0.41 eV (46% of the mean size) in rev-vdW-DF2, 0.50 (55%) in r²SCAN+rVV10, 0.35 (39%) in optB88-vdW and 0.16 (18%) in RPBE. On average rev-vdW-DF2 put the 7 from the gas 0.56 eV (77%) too low, the 5 splittings on the surface 0.29 eV (31%) too low and the 3 recombinations 0.28 eV (22%) too high. In rev-vdW-DF2, 29 differences between them of over 0.2 eV (0.87 on average) were 58% off, and 86% had the right sign. So rev-vdW-DF2 missed our pass mark (0.2 eV and 25%, with differences under 50% off and 85% right in sign). RPBE met it. Trends between faces are barely tested. No measured case had a halogen, a precursor or a large ligand, or was on Mo or a silicide.", "In all 26 whole reactions that were checked against tabulated enthalpies (of metal halides, carbonyls and RuO₄), all four methods put the way from the gaseous precursor to the film too far uphill, by a mean 1.6 to 1.9 eV a molecule (47% to 57% of the mean size). Their spread doesn't show this error, and how it's shared among the steps is unknown.", "A random 162 steps were searched again on PET-MAD alone, about three times as hard and from another seed. In rev-vdW-DF2 its top was over 0.1 eV lower (about 14% of a typical barrier) in 24, and that much higher in 11. Only 10 of the lower ones were converged saddles that lead to the products, and those were at most 0.5 eV lower.", "As a test of the program alone, VASP made r²SCAN+rVV10 single points on the same structures for 1099 steps of smaller fragments without spin. Its barriers differed from our DFT code's by a mean 0.004 eV (0.6% of their mean size), and by at most 0.03."], "outcome": "The top is a saddle that was converged on DFT's forces, with a negative curvature along its mode. DFT relaxations from its two sides gave the structures before and after it. Those could stop at 0.05 eV/Å, so either may be a shelf and no true minimum.", "top_above_the_reactants_eV": {"rev-vdW-DF2": 1.1, "r²SCAN+rVV10": 1.2, "optB88-vdW": 1.1, "RPBE": 1.1, "range": "0.10 eV, 9% of their mean size (0.10 eV without RPBE)"}, "reaction_energy_eV": {"rev-vdW-DF2": 0.76, "r²SCAN+rVV10": 0.76, "optB88-vdW": 0.78, "RPBE": 0.87, "range": "0.11 eV, 14% of their mean size (0.02 eV without RPBE)", "signs": "agree"}, "rates": {"about": "By transition-state theory, at kT/h over the highest in free energy of the top and the two sides, with no tunnelling, diffusion or count of equivalent paths. Where two fragments meet, a constant is per site, and is to be multiplied by both coverages. The adsorbate's atoms vibrate harmonically on a rigid slab, with imaginary modes and those under 50 cm⁻¹ raised to that, which understates the entropy of what is loosely bound.", "°C": [200, 300, 400], "forward": {"rev-vdW-DF2_zero_point_change_to_the_top_eV": -0.01, "rev-vdW-DF2_prefactor_over_the_top_at_300_°C_per_s": "6.2e+12", "log10_rate_constant_per_s": {"rev-vdW-DF2": [1.2, 3.2, 4.6], "r²SCAN+rVV10": [0.2, 2.4, 3.9], "optB88-vdW": [1.2, 3.2, 4.7], "RPBE": [1.2, 3.2, 4.7], "range": [1.0, 0.8, 0.8], "range_without_RPBE": [1.0, 0.8, 0.8]}}, "backward": {"rev-vdW-DF2_zero_point_change_to_the_top_eV": -0.01, "rev-vdW-DF2_prefactor_over_the_top_at_300_°C_per_s": "6.3e+12", "log10_rate_constant_per_s": {"rev-vdW-DF2": [9.2, 9.9, 10.3], "r²SCAN+rVV10": [8.2, 9.1, 9.6], "optB88-vdW": [9.5, 10.1, 10.5], "RPBE": [10.4, 10.9, 11.2], "range": [2.2, 1.8, 1.6], "range_without_RPBE": [1.3, 1.0, 0.9]}}}, "in_rev-vdW-DF2": {"apart": {"WO(OH)*": "W to 4 W; O to 1 W (×2)", "WO*": "W to 4 W; O to 1 W", "OH*": "O to 3 W"}, "along_the_path": {"before": {"eV_against_the_top_on_the_structures_mesh": -1.1, "parting_W1–O2_Å": 2.04, "bonded": "W to 4 W; O to 1 W (×2)"}, "top": {"eV_against_the_top_on_the_structures_mesh": 0.0, "parting_W1–O2_Å": 2.95, "bonded": "W to 4 W; O to 1 W (×2)"}, "after": {"eV_against_the_top_on_the_structures_mesh": -0.13, "parting_W1–O2_Å": 3.55, "bonded": "W to 4 W; O to 2 W; O to 1 W"}}, "at_the_top": {"bonds_to_the_slab_Å": {"W1–W(s)": [2.52, 2.56, 2.84, 2.9], "O2–W(s)": [2.09], "O4–W(s)": [2.03]}, "own_bonds_Å": {"O2–H3": 0.98, "W1–O4": 1.84}, "bader_charge_e": -1.08, "bader_charges_e": {"W1": 0.54, "O2": -1.16, "H3": 0.54, "O4": -1.0}, "work_function_eV": {"clean": 5.02, "with_it": 4.63}, "d_band_centre_of_the_bonded_atoms_when_clean_eV": 0.0, "largest_move_of_a_slab_atom_Å": 0.25, "wavenumbers_cm-1": "191i 87 98 165 175 227 401 442 642 682 699 3562", "structure_Å": "W1 0.00 0.00 1.96; O2 -2.69 1.22 1.91; H3 -2.77 2.07 2.39; O4 1.52 -1.01 2.22; W(s) -0.89 -1.29 -0.02; W(s) -1.73 1.35 0.06; W(s) 1.91 -1.24 0.25; W(s) 0.98 1.38 0.03"}}, "run_times": ["a search for a fragment's poses with the learned potential PET-MAD (68 atoms): 484 s on 16 vCPUs (Intel Xeon).", "a search for a step's saddles with the learned potential PET-MAD (68 atoms): 447 s on 16 vCPUs (AMD EPYC).", "rev-vdW-DF2 search for a saddle and its ends in our DFT code, with the learned potential PET-MAD choosing the steps (68 atoms): 3,211 s on 16 vCPUs (Intel Xeon).", "rev-vdW-DF2 relaxation of a slab in our DFT code (64 atoms): 78 s on 16 vCPUs (Intel Xeon).", "rev-vdW-DF2 single point on a slab in our DFT code, with a search for lower electronic states, 3 runs (64 to 68 atoms): 35 to 337 s each on 16 vCPUs (AMD EPYC).", "r²SCAN+rVV10 single point on a slab in our DFT code, with a search for lower electronic states, 2 runs (64 to 68 atoms): 196 to 200 s each on 16 vCPUs (Intel Xeon).", "optB88-vdW single point on a slab in our DFT code, with a search for lower electronic states, 2 runs (64 to 68 atoms): 41 to 75 s each on 16 vCPUs (AMD EPYC).", "RPBE single point on a slab in our DFT code, with a search for lower electronic states, 2 runs (64 to 68 atoms): 36 to 56 s each on 16 vCPUs (AMD EPYC).", "searches for saddles and their ends with a learned potential, and not DFT (68 atoms): 5 s on one shared H100.", "rev-vdW-DF2 force constants of an adsorbate by finite differences in our DFT code (68 atoms): 996 s on 16 vCPUs (AMD EPYC)."]}